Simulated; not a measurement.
{"formula": "K2CuSb", "space_group": "Cmcm", "property": "electronic permittivity and Born charges", "method": {"name": "HSE06 perturbation theory, with the ions held, on the structure from r²SCAN+rVV10", "program": "dft", "known_error": "In our tests of HSE06 on 19 crystals without moments, the electronic permittivity was typically 2% from the measured one, and at worst 35% too low."}, "notes": ["The indices and the reflectance, at normal incidence, hold well below the gap and above the vibrations, and the polarisability is by Clausius and Mossotti's relation. A single permittivity is a mean over directions, and the single index and the reflectance follow from the mean electronic permittivity. The principal indices are listed lowest first, and the birefringence is their spread.", "Tensors have x along a and y in the plane of a and b, and a Born tensor is that of the atom at its site's listed position, with a row for each direction of the field.", "The structure's stability wasn't tested in HSE06.", "The values leave out spin–orbit coupling.", "The remaining notes are on the crystal's structure and ground state.", "The gap in r²SCAN+rVV10 is typically 20 to 30% too narrow, by our tests."], "caution": "Some of these results are doubtful; see the notes after them.", "structure": {"cell": {"a": 10.451, "b": 7.86, "c": 6.164}, "sites": [["K", "8g", 0.168, 0.3445, 0.25], ["Cu", "4a", 0, 0, 0], ["Sb", "4c", 0, 0.7506, 0.25]], "relaxed_in": "r²SCAN+rVV10", "starting_structure": "a calculated one from the Materials Project"}, "values": {"electronic_permittivity": 5.92, "refractive_index": 2.43, "principal_refractive_indices": [2.189, 2.525, 2.567], "birefringence": 0.378, "reflectance_below_the_gap": 0.174, "electronic_polarisability_Å3_per_formula_unit": 18.8, "electronic_permittivity_tensor": [[4.79, 0, 0], [0, 6.38, 0], [0, 0, 6.59]], "born_charges_e": [{"site": "K", "mean": 1.07, "tensor": [[1.11, 0.07, 0], [0.19, 1.1, 0], [0, 0, 1.0]]}, {"site": "Cu", "mean": 0.04, "tensor": [[-0.61, 0, 0], [0, 0.36, -0.74], [0, -1.1, 0.36]]}, {"site": "Sb", "mean": -2.19, "tensor": [[-1.62, 0, 0], [0, -2.57, 0], [0, 0, -2.37]]}]}, "ground_state": {"method": "r²SCAN+rVV10", "program": "dft", "energy_above_hull_meV_per_atom": 30, "magnetic_order": "none"}, "notes_on_the_results": {"notes": ["Where the gap without exact exchange is narrow or closed, as it is here, HSE06's electronic permittivity can be far off."]}, "run_times": {"this_property": ["HSE06 single point (8 atoms, 36 k-points): 13 s on 16 vCPUs (AMD EPYC).", "HSE06 DFPT permittivity and Born charges with their ground state (8 atoms, 36 k-points, further k-points of its own for the field's response): 56 s on 32 vCPUs (AMD EPYC).", "Together these used 33 vCPU-minutes."]}}